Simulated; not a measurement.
{"formula": "In2AlAs3", "space_group": "I-4m2", "property": "point defect", "of": {"defect": "Al on In's site"}, "method": {"name": "r²SCAN+rVV10 supercell at one k-point, searched from several starting structures in PBEsol, corrected for its size, and set against HSE06's band edges", "program": "VASP 6.6.1, with our DFT code for the band edges and the permittivity, and pydefect 0.10.1 for the correction"}, "notes": ["Charges from +2 to −2 were calculated, in a supercell of 54 atoms whose images lie 12.6 Å apart. There, at one mean-value k-point, away from Γ, VASP relaxed 18 defect structures with PBEsol, and then, with r²SCAN+rVV10, the best at each charge that the defect held. A relaxation stops, often at its first step in the second functional, once it is predicted to gain under 4 meV more in the first or 8 meV in the second, and that gain is counted. One that runs out of steps may have up to 50 meV left. The size correction (after Kumagai and Oba) uses a static permittivity of 12.9 to 13.2 by axis.", "An electron that might trap itself beside it wasn't sought. Only the nearest neighbours are listed, so longer bonds may be left out."], "caution": "Some of these results are doubtful; see the notes after them.", "values": {"host_band_gap_eV": 1.12, "stable_charges": [0], "transition_levels": [], "formation_energy_with_fermi_level_at_valence_band_top_eV": {"0": 0.06}, "formation_energy_with_fermi_level_in_mid_gap_eV": 0.06, "growth_for_these_energies": {"favours_the_defect": "most", "chemical_potentials_from_elements_at_0_K_eV": {"Al": -0.5, "In": 0.0}, "in_equilibrium_with": ["the phases into which the crystal would decompose, in its place", "solid InAs from the Materials Project", "solid InAlAs₂ from Alexandria"]}}, "structure": {"cell": {"a": 4.196, "c": 17.837}, "sites": [["In", "4e", 0, 0, 0.3374], ["Al", "2a", 0, 0, 0], ["As", "2c", 0, 0.5, 0.25], ["As", "4f", 0, 0.5, 0.5742]], "relaxed_in": "r²SCAN+rVV10", "starting_structure": "a calculated one, made by putting other elements into a structure from the Materials Project or the Crystallography Open Database and relaxing it with the learned potential PET-OMat"}, "ground_state": {"method": "r²SCAN+rVV10", "program": "our DFT code", "energy_above_hull_meV_per_atom": 13, "magnetic_order": "none"}, "notes_on_the_results": {"notes": ["Aligned by the mean electrostatic potential, HSE06's valence-band top lies 0.17 eV below r²SCAN+rVV10's, and its conduction-band bottom 0.12 eV above r²SCAN+rVV10's, whose gap is 0.83 eV with the supercell's settings. Unless it is said below, a deep level stays put while those edges move, so its depth changes by that edge's shift.", "The defect is neutral at every Fermi level, with no level in the gap.", "At a charge of 0, it has 4 As at 2.48 Å, where In had 4 As at 2.62 Å.", "These energies put the crystal 13 meV per atom above its competing phases of other formulas, which is within the functional's error, so it is taken as level with them, which narrows the chemical potentials' range or fixes them.", "These numbers aren't settled, and are only for information. With the Fermi level at the valence-band top, the formation energy came out at 1.69 eV at a charge of +2.", "With the Fermi level at the valence-band top, the formation energy is 4.56 eV at a charge of −2. By these runs that charge is never stable, and in a larger cell the defect may not keep it.", "The remaining notes are on the crystal's structure and ground state.", "At its size, the gap in r²SCAN+rVV10 is typically 20 to 40% too narrow, by our tests, and can be under half the real one."], "on_the_method": {"known_error": "This sort of defect wasn't checked systematically, but donors' levels deeper than 0.1 eV were 0.4 eV from measured ones on average, and anion vacancies' 0.6 eV; formation energies were 0.5 eV off for Schottky and Frenkel pairs, nearly all in halides, and a like calculation of neutral oxygen vacancies was 0.8 eV off."}}, "run_times": {"this_property": ["Our DFT code, r²SCAN single point, 2 runs (6 atoms): 9 s (243 k-points) and 10 s (64 k-points) on 4 vCPUs (AMD EPYC).", "Our DFT code, r²SCAN single point with band energies, 2 runs (6 atoms, 144 k-points): 7 s (bands at 3 k-points) and 16 s (bands at 87 k-points) on 4 vCPUs (AMD EPYC).", "Our DFT code, HSE06 single point (6 atoms, 147 k-points): 22 s on 16 vCPUs (AMD EPYC 9R45).", "Our DFT code, r²SCAN single point with band energies (6 atoms, 147 k-points, bands at 4 k-points): 6 s on 4 vCPUs (AMD EPYC 9R45).", "Our DFT code, r²SCAN DFPT Γ-point phonons, permittivity and Born charges with their ground state (6 atoms, 144 k-points, 576-point k-mesh for the density and further k-points of its own for the field's response): 3.1 min on 4 vCPUs (Intel Xeon 6975P-C).", "pydefect, finite-size charge corrections, 16 runs: 2 to 3 s each on 4 vCPUs (AMD EPYC), summing to 44 s.", "Its runs, timed or not, include those on the perfect crystal, and any on an element, but not those behind its hull of competing phases."]}}